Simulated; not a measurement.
{"material": "amorphous In₈₇W₁₃ oxide", "nominal_atomic_percent": {"In": 32.28, "O": 62.89, "W": 4.82}, "how_its_cells_were_made": "The learned potential PET-MAD-S 1.6 cooled 6 melts of about 99 atoms (starting temperature 3200 to 3600 K) at 70 to 240 K/ps, with its pressure corrected to DFT's, to 45% of their starting temperature, and then to 300 K in a few ps. VASP, in r²SCAN+rVV10 without spin, then relaxed each glass's atoms and volume at 0 K. Springs kept the hot anions from pairing. So fast a quench leaves more disorder than a real glass has, and the composition may really crystallise or unmix.", "cell": "Number 2 of 5. One cell's values scatter about the glass's.", "atoms_in_the_cell": {"In": 32, "O": 63, "W": 5}, "structure": {"method": "A learned potential's quench, last relaxed in r²SCAN+rVV10 by our DFT code.", "cubic_cell_side_angstrom": 10.987, "positions_angstrom": {"In": [[1.76, 6.14, 3.07], [7.38, 10.46, 1.19], [8.95, 4.71, 8.15], [4.22, 10.1, 6.8], [10.48, 3.95, 2.43], [1.79, 9.54, 3.69], [7.53, 5.28, 1.72], [1.47, 1.29, 0.42], [5.12, 2.27, 1.02], [6.11, 4.43, 9.79], [2.77, 4.49, 0.49], [7.39, 2.54, 3.66], [6.7, 7.98, 4.53], [10.23, 0.47, 2.55], [4.87, 7.58, 1.31], [9.65, 8.99, 5.67], [1.39, 4.57, 8.72], [2.98, 4.02, 6.06], [10.27, 6.02, 10.86], [9.52, 5.68, 4.99], [1.62, 9.0, 0.39], [4.94, 5.23, 3.49], [3.66, 7.24, 8.84], [6.99, 7.33, 9.89], [3.3, 2.04, 8.95], [9.95, 8.17, 2.45], [0.97, 10.38, 7.85], [9.82, 9.72, 10.14], [7.65, 10.1, 7.86], [6.2, 5.33, 6.74], [4.76, 10.26, 10.28], [2.5, 2.17, 3.44]], "O": [[3.92, 9.24, 2.32], [6.7, 3.19, 5.48], [9.34, 9.8, 1.32], [10.3, 1.4, 0.45], [0.56, 2.16, 2.56], [6.22, 8.84, 0.21], [9.92, 9.85, 7.55], [8.85, 7.56, 4.17], [5.44, 6.34, 5.18], [10.23, 3.95, 6.51], [2.04, 3.04, 7.58], [5.6, 6.33, 8.6], [10.55, 9.83, 3.91], [4.38, 3.54, 10.43], [3.14, 0.22, 3.79], [3.69, 8.05, 6.95], [4.97, 9.59, 4.88], [5.59, 9.79, 8.42], [5.38, 1.77, 8.66], [8.19, 5.61, 9.93], [8.22, 5.92, 6.58], [0.85, 5.14, 1.25], [7.05, 3.79, 8.04], [5.99, 5.96, 0.32], [10.87, 8.01, 10.85], [1.09, 8.0, 2.33], [3.2, 4.18, 4.06], [6.96, 2.7, 10.94], [2.44, 7.48, 4.6], [1.25, 10.63, 1.76], [9.68, 1.69, 4.77], [6.26, 6.82, 2.76], [7.59, 9.16, 5.99], [8.29, 8.71, 9.24], [5.49, 1.27, 3.41], [9.2, 6.46, 1.57], [2.62, 5.8, 9.83], [0.28, 5.07, 4.04], [6.62, 9.68, 3.05], [9.33, 2.81, 9.25], [3.52, 8.47, 10.61], [1.44, 8.2, 8.09], [8.62, 4.33, 3.5], [3.14, 2.67, 1.61], [10.96, 7.27, 5.93], [10.88, 1.26, 7.36], [2.15, 5.8, 6.87], [7.57, 1.1, 7.17], [5.43, 0.21, 1.16], [6.07, 3.8, 2.4], [4.97, 1.08, 6.13], [3.37, 0.75, 10.61], [1.46, 2.34, 5.23], [1.61, 9.52, 5.86], [2.87, 0.18, 7.91], [10.67, 5.54, 8.92], [4.73, 3.81, 7.05], [9.12, 3.79, 0.83], [3.56, 5.97, 1.96], [1.66, 3.04, 10.23], [0.76, 10.53, 9.99], [8.18, 0.38, 10.31], [8.26, 1.29, 2.21]], "W": [[8.78, 2.19, 10.78], [1.75, 7.58, 6.38], [10.82, 2.32, 5.99], [4.94, 10.52, 3.3], [6.11, 2.13, 7.01]]}}, "density": {"method": "The volume that VASP's r²SCAN+rVV10 gave after the learned potential's quench.", "known_error": "It was 4% from the measured density (root mean square) in 45 oxide glasses and dense films.", "g_per_cm3": 7.01}, "thermal_conductivity": {"method": "Calculated by the harmonic theory of Allen and Feldman, in r²SCAN+rVV10 without spin, by our plane-wave PAW DFT code. That relaxed the cell's atoms again at its volume, to 0.003 eV/Å, and found its force constants by perturbation theory, at 500 eV and Γ. They were interpolated to 4×4×4 wavevectors, with the long-ranged forces of the Born charges. A mode's diffusivity sums its couplings to the others by the heat flux, and we gave that sum's delta function a Gaussian's standard deviation of 1 meV, which is four spacings of the lower half of the modes. The modes have Bose–Einstein statistics, and the structure is frozen at every temperature. Anharmonicity, the long free paths of sound waves, any electrons' heat and a film's interfaces are left out.", "known_error": "It usually reads low, and it failed its check on films. For about 55 bulk oxide glasses at room temperature, it gave a median 0.8 of the measured value, and 0.65 to 1.1 for eight in ten. About a quarter of those were measured as diffusivities, which we multiplied by our own heat capacities. For 19 oxide and nitride films the median was 0.8 too, but that range was 0.5 to 1.6, and it predicted the changes between one laboratory's films no better than assuming none. In–Zn and In–Ga–Zn oxides read 0.45 to 0.75, and no oxide of Hf or Zr could be checked. Other temperatures are nearly unchecked, and the cold values can be much lower still, as Si₃N₄'s was at 100 K.", "at_300_k_w_per_m_k": 0.716, "along_x_y_and_z_at_300_k_w_per_m_k": [0.728, 0.709, 0.711], "by_temperature_w_per_m_k": {"100 K": 0.415, "150 K": 0.537, "200 K": 0.62, "250 K": 0.677, "300 K": 0.716, "400 K": 0.764, "500 K": 0.79, "600 K": 0.805}}, "dielectric_response": {"method": "Perturbation theory in r²SCAN+rVV10 by our DFT code, on a shifted 2×2×2 mesh, with the ions' part from the harmonic modes at Γ. One soft mode can dominate that part in a cell.", "known_error": "These weren't themselves checked against measurements. In 356 oxide cells both constants were a median 2% above those of a method in VASP, whose static constant erred by about 25% against measured oxides. That one was 1.6 to 1.8 times too high for five of nine films with much La or Zr, and only 0.4 to 0.6 of the four highest measured constants, those of Nb₂O₅, SrTa₂O₆, LaLuO₃ and a bismuth borate.", "electronic_dielectric_constant": 4.43, "static_dielectric_constant": 18.6, "mean_born_charges_e": {"In": 3.36, "O": -2.18, "W": 5.91}}, "notes_on_the_results": {"remarks": ["1 of the 6 melts showed Bragg peaks at first, and ended amorphous only when cooled again, faster.", "One melt gave no relaxation. The relaxation stalled."]}, "run_times": ["r²SCAN+rVV10 relaxation, perturbation theory with a field and Allen–Feldman sums in our DFT code (100 atoms): 578 s on 16 vCPUs (AMD EPYC)."]}